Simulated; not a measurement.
{"formula": "K2TlCuCl5", "space_group": "P4/mmm", "property": "band gap", "method": {"name": "HSE06, without phonons or spin–orbit coupling", "program": "dft", "known_error": "In our tests HSE06 left no gap in two magnets that are measured to have one of about 1 eV or more."}, "notes": ["The calculation keeps the crystal's symmetry, so it could miss a gap that needs orbitals or charges to order, or atoms to pair.", "The remaining notes are on the crystal's structure and ground state.", "r²SCAN binds monovalent Cu in halides too weakly against divalent Cu and the metal, by 0.3 to 0.5 eV for each Cu atom in our tests against measurement. So it makes the real CuCl, CuBr and CuI unstable, and halides with less Cu too stable.", "Without a U, r²SCAN+rVV10 can turn an insulating oxide or halide with moments into a metal.", "r²SCAN+rVV10 can give a metal moments that are too large, or that the real one lacks, and can choose the wrong order."], "caution": "Some of these results are doubtful; see the notes after them.", "values": {"band_gap_eV": 0.0, "sizes_of_the_largest_moments_within_atomic_spheres_μB": {"Cu": 0.57, "Cl": 0.1}}, "structure": {"cell": {"a": 4.66, "c": 10.95}, "sites": [["K", "2g", 0, 0, 0.2924], ["Tl", "1c", 0.5, 0.5, 0], ["Cu", "1d", 0.5, 0.5, 0.5], ["Cl", "1a", 0, 0, 0], ["Cl", "2e", 0, 0.5, 0.5], ["Cl", "2h", 0.5, 0.5, 0.2709]], "relaxed_in": "r²SCAN+rVV10", "starting_structure": "a calculated one from the Alexandria database"}, "ground_state": {"method": "r²SCAN+rVV10", "program": "dft", "energy_above_hull_meV_per_atom": 24, "band_gap_eV": 0.0, "band_gap_with_spin_orbit_eV": 0.0, "magnetic_order": "ferromagnetic"}, "notes_on_the_results": {"notes": ["It isn't counted as a half-metal in HSE06: the majority spin has a gap of 3.80 eV, but the Fermi level lies at or beyond its lower edge.", "HSE06's run for the gap ends with other moments than the ground state's: the net moment per formula unit goes from 0.51 to 0.94 μB."]}, "run_times": {"this_property": ["HSE06 single point with band energies (9 atoms, 64 k-points, bands at 4 k-points, spin-polarised): 58 s on 16 vCPUs (Intel Xeon).", "PBEsol+U single point (9 atoms, 16 k-points, spin-polarised): 12 s on 4 vCPUs (Intel Xeon).", "HSE06 single point (9 atoms, 64 k-points, spin-polarised): 54 s on 16 vCPUs (Intel Xeon).", "Together these used 31 vCPU-minutes."]}}